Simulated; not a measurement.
{"formula": "Ba3CaNb2O9", "space_group": "P-3m1", "property": "band gap under pressure", "method": {"name": "r²SCAN, from cells of slightly less and more volume with the shape and atoms relaxed, at 0 K", "program": "dft", "known_error": "In our tests of r²SCAN on nine mostly stiff crystals without moments, the gap's dE/d ln V was on average 1.0 eV from the measured one and its dE/dP 7 meV per GPa, though a soft crystal's error per GPa can be many times that."}, "notes": ["The remaining notes are on the crystal's structure and ground state.", "In a wide-gap oxide of Ti, V, Nb, Ta, Mo or W, the gap in r²SCAN is typically 0 to 15% below the measured edge of absorption, by our tests."], "structure": {"cell": {"a": 5.913, "c": 7.303}, "sites": [["Ba", "1a", 0, 0, 0], ["Ba", "2d", "1/3", "2/3", 0.3271], ["Ca", "1b", 0, 0, 0.5], ["Nb", "2d", "1/3", "2/3", 0.8295], ["O", "3e", 0.5, 0, 0], ["O", "6i", 0.177, 0.823, 0.6867]], "relaxed_in": "r²SCAN", "starting_structure": "a calculated one from the Materials Project"}, "values": {"gap_slope_with_pressure_meV_per_GPa": 10.1, "gap_slope_with_log_volume_eV": -1.31, "least_direct_gap_slope_with_log_volume_eV": -2.15, "hydrostatic_bulk_modulus_GPa": 130}, "ground_state": {"method": "r²SCAN", "program": "dft", "energy_above_hull_meV_per_atom": 0, "band_gap_eV": 3.32, "magnetic_order": "none"}, "notes_on_the_results": {"notes": ["With 2% less and more volume (steps of 0.02 in ln V), and the shape and atoms relaxed, the pressure changes by +2.75 and −2.44 GPa, which is a bulk modulus of 130 GPa. Each 1% of volume changes a by 0.31% and c by 0.38%.", "The r²SCAN gap changes by +26 meV when squeezed and by −26 meV when stretched, so dE/d ln V is −1.31 eV and dE/dP is 10.1 meV per GPa.", "The least direct gap changes by +43 meV when squeezed and by −43 meV when stretched, so its dE/d ln V is −2.15 eV and its dE/dP is 16.6 meV per GPa."]}, "run_times": {"this_property": ["r²SCAN relaxation in a fixed cell, 5 runs (15 atoms, 240 k-points): from 9 s (3 steps) to 15 s (5 steps) on 16 vCPUs (AMD EPYC), summing to 56 s.", "r²SCAN single point with band energies, 3 runs (15 atoms, bands at 36 k-points): from 11 s (48 k-points) to 14 s (4×4×4 k-mesh) on 4 vCPUs (AMD EPYC), summing to 38 s.", "Together these used 17 vCPU-minutes."]}}